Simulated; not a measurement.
{"formula": "K2Cd(CO3)2", "space_group": "R-3m", "property": "relaxed structure and formation energy", "method": {"name": "r²SCAN", "program": "dft", "known_error": "On oxides and halides in our tests, it missed measured formation enthalpies by 0.07 eV per atom and volumes by 1% on average. Its competing phases and elements may have used any of our builds. Put on one zero, their energies agreed within 0.13 meV per atom in nine of ten, but about one magnetic run in fifty ended in another state."}, "notes": ["A learned potential took the relaxation's first steps, and DFT finished it. No distortion of lower symmetry was looked for, except any that an order of spins or orbitals brings, so the crystal may be unstable against one.", "The hull is built from a list of measured and predicted phases of these elements, in the same method. Most of those were relaxed by a learned potential and then loosely by DFT, which in a few left the potential's cell as it was.", "The formation energy is relative to bcc K, hcp Cd, graphite and O₂ molecules.", "Our list of phases has no other structure of this formula, so none was compared.", "The gap in r²SCAN is typically 20 to 30% too narrow, by our tests."], "values": {"formation_energy_eV_per_atom": -1.729, "energy_above_hull_meV_per_atom": 0, "cohesive_energy_eV_per_atom": 4.92, "band_gap_eV": 3.32, "gap_is_direct": true, "least_direct_gap_eV": 3.32, "density_g_per_cm3": 3.53, "volume_Å3_per_atom": 13.29, "magnetic_order": "none", "dimensions_of_bonding": 3, "is_polar": false, "nearest_neighbours_Å": {"C–O": 1.29, "Cd–O": 2.28, "K–O": 2.79}, "neighbours": {"K": "9 O (6 at 2.79 and 3 at 2.91 Å), 4 C (3 at 3.18 and 1 at 3.65 Å) and 3 K at 3.41 Å [3 more C at 3.86 Å]", "Cd": "6 O at 2.28 Å [CdO₆ octahedron, angles 85 to 95°]", "C": "3 O at 1.29 Å and 4 K (3 at 3.18 and 1 at 3.65 Å)", "O": "1 C at 1.29 Å, 1 Cd at 2.28 Å (C–O–Cd 140°) and 3 K (2 at 2.79 and 1 at 2.91 Å)"}, "shortest_distances_of_other_pairs_Å": {"K–Cd": 3.74}, "lowest_mixture_of_other_formulas": [{"formula": "K2CO3", "space_group": "P2_1/c", "share_of_atoms": 0.545, "formation_energy_eV_per_atom": -1.914, "structure_is_from": "the Materials Project"}, {"formula": "CdCO3", "space_group": "R-3c", "share_of_atoms": 0.455, "formation_energy_eV_per_atom": -1.508, "structure_is_from": "the Materials Project"}], "energy_above_that_mixture_meV_per_atom": 0}, "structure": {"cell": {"a": 5.312, "c": 17.951}, "sites": [["K", "6c", 0, 0, 0.2083], ["Cd", "3a", 0, 0, 0], ["C", "6c", 0, 0, 0.4114], ["O", "18h", 0.1401, 0.8599, 0.587]], "relaxed_in": "r²SCAN", "before_relaxation": {"source": "a calculated one, made by putting other elements into a structure from the Materials Project or the Crystallography Open Database and relaxing it with the learned potential PET-OMat", "space_group": "R-3m", "cell": {"a": 5.376, "c": 18.661}, "sites": [["K", "6c", 0, 0, 0.2089], ["Cd", "3a", 0, 0, 0], ["C", "6c", 0, 0, 0.41], ["O", "18h", 0.1399, 0.8601, 0.5882]]}}, "notes_on_the_results": {"notes": ["Through its 6 O, Cd shares corners with 6 C. Through its 3 O, C shares corners with 3 Cd. That count leaves out K.", "The relaxed crystal is itself among the listed phases, one from Alexandria.", "No moments survive from a start with parallel spins.", "The band gap is direct, at Γ."]}, "run_times": {"relaxation_and_ground_state": ["The learned potential PET-MAD, first guess at the structure, which DFT may not use (11 atoms): 13 s on 4 vCPUs (AMD EPYC).", "r²SCAN single point, 2 runs (11 atoms): 8 s (108 k-points, spin-polarised) and 13 s (245 k-points) on 4 vCPUs (Intel Xeon).", "r²SCAN relaxation (11 atoms, 108 k-points, 6 steps): 7 s on 4 vCPUs (Intel Xeon).", "r²SCAN single point with band energies, 2 runs (11 atoms, 108 k-points): 13 s (bands at 13 k-points) and 16 s (bands at 60 k-points) on 4 vCPUs (Intel Xeon).", "Together these used 4.7 vCPU-minutes."]}}